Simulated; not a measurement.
{"formula": "K2PbNi(NO2)6", "space_group": "Fm-3", "property": "Bader charges", "method": {"name": "r²SCAN+U (U = 2.4 eV on Ni), with Bader's analysis of the density", "program": "our DFT code", "known_error": "In our tests on over 100 crystals, our DFT code's and VASP's mean charges of an element differed by 0.01 e in the median, and by about 0.3 e at most, in perchlorates, where our DFT code's match a calculation with all the electrons."}, "notes": ["A Bader charge is not an oxidation state: in a salt it's usually smaller, and in an alloy it also counts how the atoms share the space.", "Our own script averages the atoms' charges, and gives any maximum of the density on a bond between two like atoms of a non-metal or metalloid to those atoms.", "The values leave out spin–orbit coupling.", "The remaining notes are on the crystal's structure and ground state.", "In our tests on oxides of divalent Mn or Ni, the gap in r²SCAN with a U was mostly too narrow, by up to 1.8 eV.", "r²SCAN+U can choose the wrong magnetic order, or give one to a crystal that really has none."], "caution": "The crystal's structure or ground state is in some doubt; see the notes after the results.", "structure": {"cell": {"a": 10.564}, "sites": [["K", "8c", 0.25, 0.25, 0.25], ["Pb", "4a", 0, 0, 0], ["Ni", "4b", 0.5, 0.5, 0.5], ["N", "24e", 0.303, 0, 0], ["O", "48h", 0, 0.1009, 0.2422]], "relaxed_in": "r²SCAN+U (U = 2.4 eV on Ni)", "starting_structure": "a measured one from the Crystallography Open Database"}, "values": {"mean_charges_e": {"K": 0.92, "Pb": 1.45, "Ni": 1.21, "N": 0.46, "O": -0.6}, "mean_basin_volumes_Å3": {"K": 20.8, "Pb": 19.9, "Ni": 9.1, "N": 7.8, "O": 14.8}}, "ground_state": {"method": "r²SCAN+U", "program": "our DFT code", "energy_above_hull_meV_per_atom": 112, "magnetic_order": "ferromagnetic", "kind_of_order_is_decided_in_this_method": false}, "notes_on_the_results": {"notes": ["The remaining notes are on the crystal's structure and ground state.", "The magnetic order is undecided, since the lowest states are too close to rank with confidence. The spins lie 7.5 Å or more apart and hardly couple, so they would be paramagnetic at all but the lowest temperatures.", "The gap depends on the order: in r²SCAN+U and on the same k-points, another state, with opposed spins and no net moment, has a gap that is 0.23 eV wider."]}, "run_times": {"this_property": ["Our DFT code, r²SCAN+U single point with Bader charges (22 atoms, 128 k-points, spin-polarised): 49 s on 4 vCPUs (AMD EPYC)."]}}